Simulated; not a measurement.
{"formula": "Cs2Mo3O9(TeO3)", "space_group": "P6_3", "property": "piezoelectric response", "method": {"name": "r²SCAN, from the Berry phases and stresses of strained cells, the Born charges and the vibrations at Γ, at 0 K", "program": "dft", "known_error": "In our tests of r²SCAN on three crystals like wurtzite, d₃₃ was 2 to 20% from the measured one, and a soft crystal's coefficients, or those whose electrons' and atoms' parts largely cancel, can be much further off."}, "notes": ["The coefficients are the independent ones of one domain, in Voigt's notation, with x along a and y in the plane of a and b. e is for a held strain, and d for a free crystal. Both change sign in the inverted crystal.", "The values leave out spin–orbit coupling.", "The remaining notes are on the crystal's structure and ground state.", "In a wide-gap oxide of Ti, V, Nb, Ta, Mo or W, the gap in r²SCAN is typically 0 to 15% below the measured edge of absorption, by our tests."], "structure": {"cell": {"a": 7.426, "c": 12.295}, "sites": [["Cs", "2b", "1/3", "2/3", 0], ["Cs", "2b", "1/3", "2/3", 0.3637], ["Mo", "6c", 0.1349, 0.3388, 0.6636], ["Te", "2a", 0, 0, 0.4276], ["O", "6c", 0.0894, 0.5452, 0.6251], ["O", "6c", 0.1159, 0.8579, 0.4999], ["O", "6c", 0.1236, 0.8737, 0.1749], ["O", "6c", 0.1853, 0.796, 0.7991]], "relaxed_in": "r²SCAN", "starting_structure": "a measured one from the Crystallography Open Database"}, "values": {"largest_longitudinal_e_C_per_m2": 0.83, "largest_longitudinal_d_pC_per_N": 23.4, "largest_shear_d_pC_per_N": 37.1, "size_of_hydrostatic_d_pC_per_N": 13.9, "largest_longitudinal_g_mV_m_per_N": 223, "largest_thickness_coupling_k2_percent": 14.8, "largest_shear_thickness_coupling_k2_percent": 14.6, "largest_clamped_film_e31f_C_per_m2": 0.57, "largest_harvesting_figure_GPa": 3.3, "e_C_per_m2": {"e14": 0.02, "e15": 0.61, "e31": -0.07, "e33": 0.83}, "d_pC_per_N": {"d14": 1.1, "d15": 37.1, "d31": -4.7, "d33": 23.4}, "elastic_constants_GPa": {"C11": 112, "C12": 44.6, "C13": 28.9, "C33": 47.4, "C44": 16.5}}, "ground_state": {"method": "r²SCAN", "program": "dft", "energy_above_hull_meV_per_atom": 0, "magnetic_order": "none"}, "notes_on_the_results": {"notes": ["The longitudinal e is largest in size along c, at +0.83 C/m². Of that, −0.01 comes from the electrons with the atoms held, and +0.84 from the atoms' shifts, to which the vibration at 905 cm⁻¹ (89% O and 10% Mo, by kinetic energy) gives +0.62.", "A plate's most nearly longitudinal thickness vibration has a coupling k² of up to 14.8%, with the plate's normal along c. Along it, the static permittivity with the cell held is 9.5, and the stiffness against stretching is 47 GPa. A shear thickness vibration's k² is up to 14.6%, with the normal along any direction normal to c. Its motion is along (x, y, z) = (0.00, 0.00, 1.00) if the normal lies along x, with an e of 0.61 C/m² in size and a stiffness at zero field of 16.5 GPa. The static permittivity along that normal is 15.0.", "In a film that its substrate holds in the plane, the transverse coefficient e₃₁,f, which is the charge on its faces for a stretch in the plane, is up to 0.57 C/m² in size, with the film's normal along c. With that normal, e₃₁,f is −0.57 C/m² for any stretch in the plane. Of the −0.57, +0.05 comes from the electrons with the atoms held, and −0.62 from the atoms' shifts, to which the vibration at 717 cm⁻¹ (90% O, by kinetic energy) gives −0.36. The harvesting figure e₃₁,f²/ε is up to 3.3 GPa, with the normal along c, where the film's relative permittivity is 11.2.", "In size, the largest longitudinal d is 23.4 pC/N, along c. The largest voltage coefficient g of a plate with electrodes on its faces, which is d over the free crystal's permittivity, both along its normal, is 223 mV m/N, along c. The largest shear coefficient of any cut is 37.1 pC/N in size, with the field along any direction normal to c, and the shear in a plane that contains the field. The hydrostatic coefficient, which is the polarisation that an equal pressure on all sides gives, is 13.9 pC/N in size. For a field along the polar axis, in whichever sense gives the larger result, the least of the three principal strain coefficients is −4.7 pC/N."]}, "run_times": {"this_property": ["r²SCAN DFPT Γ-point phonons, permittivity and Born charges with their ground state (36 atoms, 18 k-points, further k-points of its own for the field's response): 1.8 min on 16 vCPUs (AMD EPYC).", "r²SCAN single point with Berry-phase polarisation, 3 runs (36 atoms, 32 k-points): 32 to 34 s each on 4 vCPUs (Intel Xeon), summing to 1.7 min.", "r²SCAN single point with Berry-phase polarisation, 2 runs (36 atoms, 32 k-points): 15 to 26 s each on 16 vCPUs.", "Together these used 46 vCPU-minutes."]}}